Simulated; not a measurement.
{"formula": "CsK2Au3", "space_group": "P4/mmm", "property": "band gap", "method": {"name": "HSE06, without phonons or spin–orbit coupling, but for the values that name the coupling", "program": "dft", "known_error": "In our tests HSE06 closed several narrow gaps, of up to 0.3 eV, and an optical one of 0.75 eV. A zero can also be false where the real crystal has a lower symmetry."}, "values": {"band_gap_eV": 0.0, "band_gap_with_spin_orbit_eV": 0.0}, "structure": {"cell": {"a": 4.054, "c": 11.984}, "sites": [["Cs", "1a", 0, 0, 0], ["K", "2g", 0, 0, 0.3428], ["Au", "1d", 0.5, 0.5, 0.5], ["Au", "2h", 0.5, 0.5, 0.1941]], "relaxed_in": "r²SCAN", "starting_structure": "a calculated one from the Alexandria database"}, "ground_state": {"method": "r²SCAN", "program": "dft", "energy_above_hull_meV_per_atom": 29, "band_gap_eV": 0.25, "band_gap_with_spin_orbit_eV": 0.21, "magnetic_order": "none"}, "notes_on_the_results": {"notes": ["The bands touch, cross or nearly do, so any gap is under 0.05 eV.", "The band edges aren't followed once the gap has closed, so how far the bands overlap or have crossed is unknown.", "When HSE06 is made self-consistent with spin–orbit coupling, any gap is still under 0.05 eV."]}, "run_times": {"this_property": ["HSE06 single point with band energies (6 atoms, 147 k-points, bands at 5 k-points): 12 s on 16 vCPUs (AMD EPYC).", "HSE06+SOC single point with band energies (6 atoms, 147 k-points, bands at 2 k-points): 2.7 min on 32 vCPUs (Intel Xeon).", "r²SCAN+SOC single point with band energies (6 atoms, 100 k-points, with a search for the band edges over many further k-points): 9 s on 16 vCPUs (Intel Xeon).", "Together these used 91 vCPU-minutes.", "Of these, the runs added for a study of the band edges with spin–orbit coupling (methods run: r²SCAN+SOC) used 2.4 vCPU-minutes.", "A calculation may also rest on runs that weren't added for it."]}}